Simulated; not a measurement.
{"material": "Fm-3m YSe(100) on R-3m Ti₅Al₂C₃(0001)", "family": "joints between two conductors", "design": {"substrate": "Ti5Al2C3", "film": "YSe", "fit": 1}, "method": "One abrupt interface between two stoichiometric slabs in vacuum, at 0 K, with the film strained to the substrate. Indices are on the axes of each space group's standard setting. Each crystal was relaxed beforehand in r²SCAN+rVV10 in VASP. The learned potential PET-MAD ranked its faces and endings, and with D3 chose the arrangement, and but for magnetic metals and some other magnets set the film's thinning and inner displacements and each slab's far face, which DFT holds as they are. r²SCAN+rVV10 in our DFT code (PAW, 480 eV, dipole correction) relaxed up to 6 Å on each side of the interface, and the same atoms of each slab alone, for up to three pairs of endings. The values are those of the pair with the highest work of separation less the cost of its two cuts, which is the potential's less what the bare slabs gain in DFT.", "check_against_measurements": {"summary": "The works were compared with published values for 30 pairs. The 6 pairs of solid elements, whose values rest on estimated surface energies, were 0.27 J/m² off (root mean square), but the 24 of a metal on a carbide, nitride or boride, mostly measured as liquid drops and then raised by 28% (the median by which the solid metals' calculated surface energies exceed their liquids' measured surface tensions), were 1.3 J/m² too high on average, and their differences hardly beat predicting none (1.15 against 1.26 J/m²). The work functions of 41 faces, nearly all of elements, were 0.31 eV off, and 0.11 eV too low on average. Works between other compounds, and the distance, are unchecked. About a fifth of the library was added after this comparison: most of its magnets, ordered alloys and semimetals, every crystal of over 24 atoms, and those with Pr, Nd or a noble gas.", "properties": {"work of separation": {"bar": "missed, with an error in a change of 1.18 J/m², against a bar of 0.45 and 1.44 for predicting no change", "least_change_taken_as_resolved": "1.45 J/m²"}, "contact potential": {"bar": "missed, with an error in a change of 0.41 eV, against a bar of 0.30 and 0.82 for predicting no change", "least_change_taken_as_resolved": "0.45 eV"}}}, "warnings": ["Nothing tests how far the two crystals would react in time, or whether this interface could be grown. Other faces, endings or oxygen contents can give very different values."], "substrate": {"formula": "Ti5Al2C3", "space_group": "R-3m", "lattice_lengths_A": [3.061, 3.061, 48.44], "face": "(0001)", "cells_in_the_ending": 1, "outer_planes_before_relaxing": "Ti, C at 1.1 Å, Ti at 2.4 Å", "on_the_relaxed_bare_face": "each element's outermost atom lies at a depth of 0.0 Å for Ti, 1.0 Å for C and 7.0 Å for Al", "bare_work_function_eV": 4.83}, "film": {"formula": "YSe", "space_group": "Fm-3m", "lattice_lengths_A": [5.742, 5.742, 5.742], "face": "(100)", "cells_in_the_ending": 1, "outer_planes_before_relaxing": "YSe, YSe at 2.9 Å", "on_the_relaxed_bare_face": "each element's outermost atom lies at a depth of 0.0 Å for Se and 0.5 Å for Y", "note": "The lattice lengths are the unstrained crystal's, and the bare levels the strained film's.", "bare_work_function_eV": 2.75}, "fit": "6 cells of YSe(100) on 12 of Ti₅Al₂C₃(0001), with [01-3] along [1-210], in 97.4 Å² and 180 atoms; the film is strained by +2.7% and −4.1% in the plane and +0.4% along its normal", "values": {"work_of_separation_J_per_m2": 2.12, "shortest_distance_across_A": 2.63, "contact_potential_eV": -2.08}, "standard_errors": {}, "definitions": {"work_of_separation_J_per_m2": "The energy to part the interface into two relaxed slabs, with the film still strained.", "shortest_distance_across_A": "The shortest distance between an atom of the substrate and one of the film.", "contact_potential_eV": "The film's work function less the substrate's, on the bare faces that join."}, "search": ["the learned potential PET-MAD, with D3's dispersion, relaxed 30 placings of 3 pairs of endings, and has a work of separation of 2.36 J/m² for this one", "Ti₅Al₂C₃ ends, before relaxing and in one cell of its face, in Ti, C at 1.1 Å, Ti at 2.4 Å", "YSe ends, before relaxing and in one cell of its face, in YSe, YSe at 2.9 Å"], "other_endings": ["in the same DFT with Ti₅Al₂C₃ ending in Al, Ti at 2.3 Å, which ranks 0.93 J/m² behind: contact potential −1.54 eV and work of separation 1.19 J/m², with a bare work function of 4.29 eV for Ti₅Al₂C₃ and Y–Al nearest across (its joined cell's furthest atom, of Y, moved 0.85 Å)", "in the same DFT with Ti₅Al₂C₃ ending in Al, Ti at 2.3 Å, which ranks 0.94 J/m² behind: contact potential −1.62 eV and work of separation 1.22 J/m², with a bare work function of 4.37 eV for Ti₅Al₂C₃ and Y–Al nearest across (its joined cell's furthest atom, of Y, moved 0.90 Å)"], "bonding": "shortest distance across 2.63 Å (Se–Ti, the film's atom first); contacts within 1.17 times their covalent radii and 0.7 Å of both atoms' shortest: Se–Ti 13.4 per nm² at 2.63–3.03 Å, Y–Ti 10.3 per nm² at 3.12–3.56 Å", "structure": {"cell_A": [[-9.183, 0.0, 0.0], [3.061, -10.603, 0.0], [0.0, 0.0, 43.2]], "symbols": "Al Ti C Ti Al Ti C Ti C Ti Al Ti C Ti Al Ti C Ti C Ti Al Ti C Ti Al Ti C Ti C Ti Al Ti C Ti Al Ti C Ti C Ti Al Ti C Ti Al Ti C Ti C Ti Al Ti C Ti Al Ti C Ti C Ti Al Ti C Ti Al Ti C Ti C Ti Al Ti C Ti Al Ti C Ti C Ti Al Ti C Ti Al Ti C Ti C Ti Al Ti C Ti Al Ti C Ti C Ti Al Ti C Ti Al Ti C Ti C Ti Al Ti C Ti Al Ti C Ti C Ti Y Se Y Se Y Se Y Se Y Se Y Se Y Se Y Se Y Se Y Se Y Se Y Se Y Se Y Se Y Se Y Se Y Se Y Se Y Se Y Se Y Se Y Se Y Se Y Se Y Se Y Se Y Se Y Se Y Se Y Se", "substrate_atoms": 120, "positions_from_the_learned_potential_A": [[-3.06, -7.07, 7.54], [-4.59, -7.95, 9.77], [-4.59, -6.19, 10.93], [-3.06, -7.07, 12.07], [-4.59, -7.95, 14.32], [-3.06, -7.07, 16.6], [-4.59, -6.19, 17.68], [-4.59, -7.94, 18.99], [-3.07, -7.06, 20.28], [-4.58, -6.19, 21.43], [-4.59, -4.42, 7.54], [-6.12, -5.3, 9.77], [-6.12, -3.54, 10.93], [-4.59, -4.42, 12.07], [-6.12, -5.3, 14.32], [-4.59, -4.42, 16.6], [-6.12, -3.54, 17.67], [-6.11, -5.31, 18.99], [-4.58, -4.43, 20.3], [-6.11, -3.52, 21.33], [-6.12, -1.77, 7.54], [-7.65, -2.65, 9.77], [-7.65, -0.88, 10.93], [-6.12, -1.77, 12.07], [-7.65, -2.65, 14.32], [-6.12, -1.77, 16.6], [-7.66, -0.89, 17.66], [-7.65, -2.66, 18.94], [-6.1, -1.78, 20.21], [-7.64, -0.92, 21.25], [0.01, -7.07, 7.54], [-1.53, -7.95, 9.77], [-1.53, -6.19, 10.93], [0.0, -7.07, 12.07], [-1.53, -7.95, 14.32], [-0.0, -7.07, 16.6], [-1.53, -6.18, 17.67], [-1.56, -7.93, 18.96], [-0.01, -7.07, 20.24], [-1.51, -6.16, 21.32], [-1.52, -4.42, 7.54], [-3.06, -5.3, 9.77], [-3.06, -3.54, 10.93], [-1.53, -4.42, 12.07], [-3.06, -5.3, 14.32], [-1.53, -4.42, 16.6], [-3.06, -3.54, 17.67], [-3.06, -5.3, 18.99], [-1.52, -4.41, 20.27], [-3.05, -3.5, 21.35], [-3.06, -1.77, 7.54], [-4.59, -2.65, 9.77], [-4.59, -0.88, 10.93], [-3.06, -1.77, 12.07], [-4.59, -2.65, 14.32], [-3.06, -1.77, 16.6], [-4.59, -0.89, 17.66], [-4.58, -2.66, 18.97], [-3.05, -1.75, 20.27], [-4.6, -0.84, 21.26], [-1.52, -9.72, 7.54], [-6.12, -0.0, 9.77], [-3.06, -8.84, 10.93], [-1.53, -9.72, 12.07], [-3.06, -10.6, 14.32], [-1.53, -9.72, 16.6], [-3.07, -8.83, 17.66], [-3.08, -10.59, 18.94], [-1.56, -9.71, 20.19], [-3.07, -8.85, 21.33], [-6.12, -7.07, 7.54], [1.53, -7.95, 9.77], [1.53, -6.19, 10.93], [-6.12, -7.07, 12.07], [1.53, -7.95, 14.32], [-6.12, -7.07, 16.6], [1.54, -6.19, 17.67], [1.54, -7.96, 18.97], [-6.11, -7.08, 20.3], [1.52, -6.22, 21.33], [-7.65, -4.42, 7.54], [0.0, -5.3, 9.77], [0.0, -3.54, 10.93], [-7.65, -4.42, 12.07], [0.0, -5.3, 14.32], [-7.65, -4.42, 16.6], [-0.0, -3.54, 17.67], [0.0, -5.29, 18.96], [-7.63, -4.44, 20.26], [0.06, -3.51, 21.27], [0.01, -1.77, 7.54], [-1.53, -2.65, 9.77], [-1.53, -0.88, 10.93], [0.0, -1.77, 12.07], [-1.53, -2.65, 14.32], [-0.0, -1.77, 16.6], [-1.53, -0.89, 17.67], [-1.54, -2.64, 18.98], [-0.02, -1.76, 20.27], [-1.54, -0.87, 21.45], [1.54, -9.72, 7.54], [-3.06, -0.0, 9.77], [0.0, -8.84, 10.93], [1.53, -9.72, 12.07], [0.0, -10.6, 14.32], [1.53, -9.72, 16.6], [0.0, -8.84, 17.67], [-3.05, -0.01, 18.96], [1.52, -9.73, 20.27], [-0.05, -8.85, 21.25], [-4.59, -9.72, 7.54], [-9.18, -0.0, 9.77], [-6.12, -8.84, 10.93], [-4.59, -9.72, 12.07], [-6.12, -10.6, 14.32], [-4.59, -9.72, 16.6], [-6.12, -8.84, 17.67], [3.04, -10.6, 18.98], [-4.6, -9.72, 20.25], [-6.14, -8.87, 21.34], [-4.87, -10.58, 35.24], [-1.55, -0.86, 35.66], [-1.55, -0.87, 32.68], [-4.86, -10.58, 32.51], [-4.86, -10.58, 29.72], [-1.54, -0.86, 29.72], [-1.54, -0.87, 26.83], [-4.86, -10.58, 26.92], [-4.82, -10.47, 24.12], [-1.57, -0.86, 24.08], [-6.4, -5.28, 35.24], [-0.02, -6.16, 35.66], [-0.02, -6.17, 32.68], [-6.39, -5.28, 32.51], [-6.39, -5.28, 29.72], [-0.01, -6.17, 29.72], [-0.01, -6.17, 26.62], [-6.41, -5.29, 26.95], [-6.5, -5.2, 24.17], [-0.0, -6.14, 23.63], [-0.79, -3.51, 35.24], [-3.59, -4.4, 35.66], [-3.59, -4.4, 32.68], [-0.78, -3.51, 32.51], [-0.78, -3.52, 29.72], [-3.58, -4.4, 29.72], [-3.64, -4.43, 26.67], [-0.79, -3.53, 26.93], [-1.05, -3.57, 24.15], [-3.71, -4.56, 23.74], [-4.36, -1.75, 35.24], [-7.16, -2.63, 35.66], [-7.16, -2.63, 32.68], [-4.35, -1.75, 32.51], [-4.35, -1.75, 29.72], [-7.16, -2.63, 29.72], [-7.17, -2.63, 26.66], [-4.35, -1.75, 26.93], [-4.45, -1.91, 24.13], [-7.46, -2.6, 23.42], [0.75, -8.82, 35.24], [-2.06, -9.7, 35.66], [-2.06, -9.7, 32.68], [0.75, -8.82, 32.51], [0.75, -8.82, 29.72], [-2.05, -9.7, 29.72], [-2.05, -9.71, 26.63], [0.75, -8.81, 26.92], [1.02, -8.74, 24.13], [-1.83, -9.77, 23.56], [-2.83, -7.05, 35.24], [-5.63, -7.93, 35.66], [-5.63, -7.93, 32.68], [-2.82, -7.05, 32.51], [-2.82, -7.05, 29.72], [-5.62, -7.93, 29.72], [-5.59, -7.91, 26.66], [-2.8, -7.05, 26.94], [-2.68, -7.13, 24.16], [-5.46, -7.79, 23.71]], "relaxed_positions_A": [[-3.06, -7.07, 7.54], [-4.59, -7.95, 9.77], [-4.59, -6.19, 10.93], [-3.06, -7.07, 12.07], [-4.59, -7.95, 14.32], [-3.06, -7.07, 16.6], [-4.59, -6.19, 17.69], [-4.59, -7.95, 18.97], [-3.07, -7.06, 20.27], [-4.59, -6.18, 21.39], [-4.59, -4.42, 7.54], [-6.12, -5.3, 9.77], [-6.12, -3.54, 10.93], [-4.59, -4.42, 12.07], [-6.12, -5.3, 14.32], [-4.59, -4.42, 16.6], [-6.12, -3.54, 17.68], [-6.11, -5.31, 18.98], [-4.57, -4.42, 20.29], [-6.1, -3.54, 21.33], [-6.12, -1.77, 7.54], [-7.65, -2.65, 9.77], [-7.65, -0.88, 10.93], [-6.12, -1.77, 12.07], [-7.65, -2.65, 14.32], [-6.12, -1.77, 16.6], [-7.66, -0.89, 17.68], [-7.65, -2.66, 18.95], [-6.11, -1.77, 20.25], [-7.64, -0.9, 21.27], [0.01, -7.07, 7.54], [-1.53, -7.95, 9.77], [-1.53, -6.19, 10.93], [0.0, -7.07, 12.07], [-1.53, -7.95, 14.32], [0.0, -7.07, 16.6], [-1.53, -6.18, 17.68], [-1.54, -7.94, 18.96], [-0.01, -7.07, 20.26], [-1.53, -6.18, 21.31], [-1.52, -4.42, 7.54], [-3.06, -5.3, 9.77], [-3.06, -3.54, 10.93], [-1.53, -4.42, 12.07], [-3.06, -5.3, 14.32], [-1.53, -4.42, 16.6], [-3.06, -3.54, 17.68], [-3.06, -5.3, 18.97], [-1.52, -4.41, 20.28], [-3.06, -3.49, 21.34], [-3.06, -1.77, 7.54], [-4.59, -2.65, 9.77], [-4.59, -0.88, 10.93], [-3.06, -1.77, 12.07], [-4.59, -2.65, 14.32], [-3.06, -1.77, 16.6], [-4.59, -0.88, 17.67], [-4.58, -2.65, 18.96], [-3.05, -1.75, 20.28], [-4.6, -0.86, 21.27], [-1.52, -9.72, 7.54], [-6.12, -0.0, 9.77], [-3.06, -8.84, 10.93], [-1.53, -9.72, 12.07], [-3.06, -10.6, 14.32], [-1.53, -9.72, 16.6], [-3.07, -8.83, 17.67], [-3.07, -10.6, 18.95], [-1.55, -9.71, 20.21], [-3.06, -8.84, 21.32], [-6.12, -7.07, 7.54], [1.53, -7.95, 9.77], [1.53, -6.19, 10.93], [-6.12, -7.07, 12.07], [1.53, -7.95, 14.32], [-6.12, -7.07, 16.6], [1.53, -6.19, 17.68], [1.53, -7.96, 18.96], [-6.11, -7.08, 20.29], [1.54, -6.21, 21.33], [-7.65, -4.42, 7.54], [0.0, -5.3, 9.77], [0.0, -3.54, 10.93], [-7.65, -4.42, 12.07], [0.0, -5.3, 14.32], [-7.65, -4.42, 16.6], [0.0, -3.53, 17.68], [0.01, -5.3, 18.96], [-7.63, -4.43, 20.27], [0.04, -3.55, 21.29], [0.01, -1.77, 7.54], [-1.53, -2.65, 9.77], [-1.53, -0.88, 10.93], [0.0, -1.77, 12.07], [-1.53, -2.65, 14.32], [0.0, -1.77, 16.6], [-1.53, -0.88, 17.68], [-1.53, -2.64, 18.98], [-0.01, -1.77, 20.29], [-1.53, -0.87, 21.44], [1.54, -9.72, 7.54], [-3.06, -0.0, 9.77], [0.0, -8.84, 10.93], [1.53, -9.72, 12.07], [0.0, -10.6, 14.32], [1.53, -9.72, 16.6], [-0.0, -8.83, 17.67], [-3.05, -0.0, 18.96], [1.51, -9.73, 20.28], [-0.04, -8.84, 21.28], [-4.59, -9.72, 7.54], [-9.18, -0.0, 9.77], [-6.12, -8.84, 10.93], [-4.59, -9.72, 12.07], [-6.12, -10.6, 14.32], [-4.59, -9.72, 16.6], [-6.12, -8.84, 17.68], [3.05, -10.61, 18.97], [-4.6, -9.72, 20.26], [-6.14, -8.87, 21.33], [-4.85, -10.57, 35.34], [-1.54, -0.85, 35.76], [-1.54, -0.85, 32.78], [-4.85, -10.57, 32.61], [-4.85, -10.57, 29.82], [-1.53, -0.85, 29.82], [-1.52, -0.85, 26.82], [-4.85, -10.57, 27.02], [-4.84, -10.48, 24.21], [-1.59, -0.82, 24.06], [-6.38, -5.27, 35.34], [-0.01, -6.15, 35.76], [-0.01, -6.16, 32.78], [-6.38, -5.27, 32.61], [-6.38, -5.27, 29.82], [-0.0, -6.16, 29.82], [0.01, -6.14, 26.62], [-6.41, -5.27, 27.04], [-6.41, -5.2, 24.24], [0.02, -6.07, 23.58], [-0.77, -3.5, 35.34], [-3.58, -4.39, 35.76], [-3.58, -4.39, 32.78], [-0.77, -3.5, 32.61], [-0.77, -3.5, 29.82], [-3.57, -4.39, 29.82], [-3.63, -4.43, 26.68], [-0.78, -3.52, 27.03], [-1.02, -3.49, 24.24], [-3.66, -4.58, 23.7], [-4.34, -1.74, 35.34], [-7.15, -2.62, 35.76], [-7.15, -2.62, 32.78], [-4.34, -1.74, 32.61], [-4.34, -1.74, 29.82], [-7.14, -2.62, 29.82], [-7.15, -2.62, 26.67], [-4.33, -1.74, 27.02], [-4.44, -1.94, 24.21], [-7.41, -2.59, 23.48], [0.76, -8.8, 35.34], [-2.05, -9.69, 35.76], [-2.05, -9.69, 32.78], [0.76, -8.81, 32.61], [0.77, -8.81, 29.82], [-2.04, -9.69, 29.82], [-2.06, -9.72, 26.63], [0.76, -8.79, 27.01], [1.04, -8.69, 24.2], [-1.81, -9.79, 23.55], [-2.81, -7.04, 35.34], [-5.62, -7.92, 35.76], [-5.62, -7.92, 32.78], [-2.81, -7.04, 32.61], [-2.81, -7.04, 29.82], [-5.61, -7.92, 29.82], [-5.55, -7.89, 26.66], [-2.76, -7.05, 27.03], [-2.68, -7.16, 24.22], [-5.44, -7.78, 23.68]], "largest_force_eV_per_A": 0.073}, "run_times": ["structure search with the learned potential PET-MAD and D3 (180 atoms): 145 s on 16 vCPUs (Intel Xeon).", "r²SCAN+rVV10 relaxation of a slab in our DFT code, 7 runs (60 to 180 atoms): 56 to 802 s each on 16 vCPUs (AMD EPYC, Intel Xeon).", "r²SCAN+rVV10 single point of a slab in our DFT code, 3 runs (180 atoms): 192 to 317 s each on 60 vCPUs (AMD EPYC, Intel Xeon).", "r²SCAN+rVV10 single point of a slab in our DFT code, 4 runs (60 to 120 atoms): 60 to 156 s each on 16 vCPUs (Intel Xeon)."]}